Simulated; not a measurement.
{"title": "The binding of N–S pairs in Ru", "host": {"structure": "hexagonal close-packed", "space_group": "P6_3/mmc (194)", "sites_in_the_supercell": 96, "its_shortest_side_Å": 10.8}, "method": "Plane-wave PAW DFT in VASP 6.6.1, at 0 K and with no zero-point energy, in one periodic supercell of the ideal crystal. The learned potential PET-MAD proposed starts, and r²SCAN relaxed them. PBEsol and RPBE are single points on those structures, scaled to each one's own volume, and might themselves prefer others. All three share r²SCAN's corrections for a denser k-mesh and for elastic images. Relaxations were at a fixed lattice, at 420 eV on a 3×3×2 shifted mesh. The pairs' began shaken, and any symmetry that they nearly ended with was then made exact. The guests' values are from final single points at 500 eV, on a 4×4×4 shifted mesh, with Gaussian smearing of 0.2 eV extrapolated to none. The denser mesh is 6×6×6 shifted, with r²SCAN's density held, so VASP warns of its stress and forces, which aren't used. The ratios of the host's axes are r²SCAN's in our DFT code, another code. The potential relaxed 41 placings of the pair, and r²SCAN 4 of those: the nearest few, and the potential's lowest. So a lower form, or a bound one further apart, can have been missed. Sites are compared without the correction for images, with a replaced atom going to the bulk. No run with a guest had spin.", "definitions": "A binding energy is the total energy of the two lone guests' cells, less that of the pair's cell and the perfect one, so it's positive where they attract. It's corrected for each cell's elastic energy with its periodic images, by point dipoles in an anisotropic continuum, from r²SCAN's stresses and stiffness in all three methods. Each guest is on the site that r²SCAN found lowest for it alone, of those listed as tried, and may shift in a pair. Only the lowest place of each sort is given, and another, such as a second kind of void, can lie within 0.03 eV. The host lacks only the atoms that the guests replace. No further vacancy, antisite or third guest takes part, and nothing precipitates, though any of those may lie far lower. Spins are collinear, with no spin–orbit coupling. A relaxation volume is that by which the free crystal would swell, and a moment is that in the atom's own sphere. A guest's neighbours are the host's atoms up to 0.35 Å beyond its nearest. A lone guest's offset of under 0.1 Å from its site may only be left from a shaken start.", "lab_check": "Pairs of a substitutional and an interstitial guest missed our mark against measurements. For O with Ti, V and Ta in Nb, r²SCAN binds too weakly by 0.19, 0.14 and 0.24 eV (27, 25 and 80%), so its mean error is 37% of their mean binding, where the mark was 30%. The signs and the order are right. Those measurements (Lauf and Altstetter, Acta Metall. 27, 1979) rest on a model of trapping in alloys of a few per cent. No other host, and no interstitial but O, was checked.", "known_errors": "The cell's size is probably the largest error. Going from 108 to 256 atoms moved r²SCAN's binding energy of the closest pair by 0.004 eV (2%) for Al–Al in Cu and 0.005 (10%) for Cu–Cu in Al, but by 0.08 (48%) for Ti–O in Al, whose greatest fell by 0.06 (60%). So one of under about 0.1 eV may be the cell's, even where the methods agree. Relaxing at the coarser settings can leave 0.02 eV, which is 20% of a weak binding of 0.1 eV. In five cases, denser meshes moved r²SCAN's by up to 0.024 eV (at most 14% of a case's largest), and the other two methods', with the shared correction, by up to 0.04 (at most 42%). In two, a higher cutoff with harder datasets moved them by up to 0.008 eV (5%). Those tests moved a lone guest's relaxation volume by up to 1.3 Å³ (20%). A harder search with the same potential, from another seed, found no lower pair in 6 of 6 cases. All these tests were in Al or Cu, but for one of the self-consistent mesh in Mo. Halving the smearing moves a binding energy by 0.005 eV on average (5% of a weak one), and by up to 0.025. No second code has repeated these values.", "host's_volume_per_atom_Å³": {"r²SCAN": 13.56, "PBEsol": 13.33, "RPBE": 13.97}, "lone_guests_in_r²SCAN": {"N": {"site": "between the sites", "other_sites_tried_eV_above_it": {"off-centre in a vacancy of Ru": 1.57}, "neighbours_Å": "6 Ru at 2.01", "Bader_charge": -1.09, "relaxation_volume_Å³": 8.1, "principal_elastic_dipoles_eV": [17.0, 17.0, 17.0]}, "S": {"site": "in place of Ru", "other_sites_tried_eV_above_it": {"between the sites": 2.09}, "neighbours_Å": "2 Ru at 2.36, 4 Ru at 2.54", "off_its_site_Å": 0.48, "Bader_charge": -0.54, "relaxation_volume_Å³": 1.4, "principal_elastic_dipoles_eV": [1.6, 1.9, 5.2]}}, "pairs": [{"distance_Å": 2.53, "binding_energy_eV": {"r²SCAN": 0.986, "PBEsol": 0.939, "RPBE": 0.934}, "of_which_the_corrections_eV": {"for_images": 0.004, "to_the_densest_mesh": -0.027}, "r²SCAN": {"shared_neighbours": 0, "change_in_relaxation_volume_Å³": -0.3, "host's_largest_move_Å": 0.17, "N": {"neighbours_Å": "1 Ru at 1.97, 4 Ru at 2.00", "Bader_charge": -1.02}, "S": {"neighbours_Å": "1 Ru at 2.19, 2 Ru at 2.40, 2 Ru at 2.48", "off_its_site_Å": 0.63, "Bader_charge": -0.47}}}, {"distance_Å": 3.66, "binding_energy_eV": {"r²SCAN": 0.275, "PBEsol": 0.245, "RPBE": 0.265}, "of_which_the_corrections_eV": {"for_images": 0.01, "to_the_densest_mesh": -0.019}, "r²SCAN": {"shared_neighbours": 0, "change_in_relaxation_volume_Å³": 0.3, "host's_largest_move_Å": 0.16, "N": {"neighbours_Å": "1 Ru at 1.98, 2 Ru at 2.00, 2 Ru at 2.02, 1 Ru at 2.04", "Bader_charge": -1.1}, "S": {"neighbours_Å": "2 Ru at 2.30, 1 Ru at 2.46, 2 Ru at 2.56", "off_its_site_Å": 0.51, "Bader_charge": -0.52}}}, {"distance_Å": 4.33, "binding_energy_eV": {"r²SCAN": 0.387, "PBEsol": 0.343, "RPBE": 0.334}, "of_which_the_corrections_eV": {"for_images": 0.008, "to_the_densest_mesh": -0.049}, "r²SCAN": {"shared_neighbours": 1, "change_in_relaxation_volume_Å³": -0.7, "host's_largest_move_Å": 0.65, "N": {"neighbours_Å": "1 Ru at 1.89, 4 Ru at 2.03", "Bader_charge": -1.02}, "S": {"neighbours_Å": "2 Ru at 2.36, 2 Ru at 2.38, 1 Ru at 2.48", "off_its_site_Å": 0.52, "Bader_charge": -0.56}}}], "greatest_binding_energy_of_these_eV": {"r²SCAN": 0.986, "PBEsol": 0.939, "RPBE": 0.934}, "the_methods'_agreement": {"the_closest_form": "attracts in r²SCAN, PBEsol and RPBE", "each_method's_lowest_form": "attracts in r²SCAN, PBEsol and RPBE", "methods_that_prefer_another_form_than_r²SCAN's_by_over_0.02_eV": "none"}, "pairing_constant": {"about": "The number of pairs over the product of the lone guests' numbers, all three counted per host atom, in a dilute solution at equilibrium. It's summed over the listed forms that bind, each by its number of orientations, and has no vibrational or magnetic entropy, so it's good only to an order of magnitude at best. It's less sure where a lone guest rattles on its site, as F does in Cu, whose 24 orientations could as well count as one. The guests may not move fast enough to reach it.", "log10_at_100_°C": {"r²SCAN": 13.6, "PBEsol": 13.0, "RPBE": 12.9}, "log10_at_400_°C": {"r²SCAN": 7.7, "PBEsol": 7.3, "RPBE": 7.3}}, "atoms_near_r²SCAN's_lowest_pair_Å": "N 0.00 0.00 0.00; S 1.75 1.01 1.53; Ru -1.43 -0.83 -1.07; Ru 1.43 -0.84 -1.10; Ru -0.01 1.66 -1.10; Ru 0.01 -1.67 1.10; Ru -1.44 0.84 1.10; Ru 2.82 1.63 3.34; Ru 4.10 0.77 1.09; Ru 2.72 3.16 1.09; Ru 1.38 -0.78 3.20; Ru 0.01 1.59 3.20; Ru 2.71 1.56 -1.08; Ru 2.76 -1.60 1.09; Ru -0.01 3.19 1.09; Ru -2.74 -1.58 1.11; Ru -2.75 1.59 -1.08; Ru 0.00 -3.17 -1.08", "doubts": ["Some of these results are doubtful; see the notes after them."], "notes_on_the_results": {"doubts": ["r²SCAN's binding energy is still +0.39 eV in the farthest form, so further shells, and the guests' periodic images, may matter too."]}, "run_times": ["a reference's energy against its size, by r²SCAN in VASP (2 atoms): 155 s on 32 vCPUs (AMD EPYC).", "a reference's energy against its size, by PBEsol in VASP (2 atoms): 89 s on 32 vCPUs (AMD EPYC).", "a reference's energy against its size, by RPBE in VASP (2 atoms): 108 s on 32 vCPUs (AMD EPYC).", "a relaxation by r²SCAN at the quick settings, in VASP, 15 runs (96 to 97 atoms): 1,445 to 18,700 s each on 32 vCPUs (AMD EPYC, Intel Xeon).", "the strained host, for its stiffness, by r²SCAN in VASP, 6 runs (2 atoms): 556 to 1,048 s each on 32 vCPUs (AMD EPYC).", "tests of the perfect cell for a distortion and a moment, by r²SCAN in VASP (96 atoms): 9,716 s on 32 vCPUs (AMD EPYC).", "a single point by r²SCAN at the final settings, and on a denser mesh with its density held, in VASP, 9 runs (96 to 97 atoms): 3,997 to 18,823 s each on 32 vCPUs (AMD EPYC, Intel Xeon).", "a search with the learned potential PET-MAD, 9 runs: 22 to 188 s each on 8 vCPUs (AMD EPYC, Intel Xeon).", "a single point by PBEsol at the final settings, in VASP, 6 runs (96 to 97 atoms): 826 to 4,478 s each on 32 vCPUs (AMD EPYC, Intel Xeon).", "a single point by RPBE at the final settings, in VASP, 6 runs (96 to 97 atoms): 623 to 4,932 s each on 32 vCPUs (AMD EPYC, Intel Xeon)."]}